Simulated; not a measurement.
{"formula": "Mg2ZnSe2S", "space_group": "Cmc2_1", "property": "point defect", "of": {"defect": "Al on Mg's site"}, "method": {"name": "r²SCAN supercell at one k-point, searched from several starting structures in PBEsol, corrected for its size, and set against HSE06's band edges", "program": "VASP 6.6.1, with our DFT code for the band edges and the permittivity, and pydefect 0.10.1 for the correction"}, "notes": ["Charges from +1 to −1 were calculated, in a supercell of 48 atoms whose images lie 9.6 Å apart. There, at one mean-value k-point, away from Γ, VASP relaxed twelve defect structures with PBEsol, and then, with r²SCAN, the best at each charge that the defect held. A relaxation stops, often at its first step in the second functional, once it is predicted to gain under 4 meV more in the first or 8 meV in the second, and that gain is counted. One that runs out of steps may have up to 50 meV left. The size correction (after Kumagai and Oba) uses a static permittivity of 7.2 to 7.8 by axis.", "The remaining notes are on the crystal's structure and ground state.", "The gap in r²SCAN is typically 20 to 30% too narrow, by our tests."], "caution": "Some of these results are doubtful; see the notes after them.", "structure": {"cell": {"a": 12.335, "b": 7.063, "c": 6.575}, "sites": [["Mg", "8b", 0.1598, 0.1744, 0], ["Zn", "4a", 0, 0.3483, 0.4813], ["Se", "8b", 0.1596, 0.1752, 0.6086], ["S", "4a", 0, 0.3472, 0.1233]], "relaxed_in": "r²SCAN", "starting_structure": "a calculated one from the Alexandria database"}, "values": {"host_band_gap_eV": 3.53, "stable_charges": null, "transition_levels": [{"charges": "+1/0", "above_valence_band_eV": null, "below_conduction_band_eV": null}, {"charges": "0/-1", "above_valence_band_eV": null, "below_conduction_band_eV": null}], "formation_energy_with_fermi_level_at_valence_band_top_eV": {"+1": -2.07, "0": null, "-1": 4.83}, "formation_energy_with_fermi_level_in_mid_gap_eV": -0.3, "growth_for_these_energies": {"favours_the_defect": "most", "chemical_potentials_from_elements_at_0_K_eV": {"Al": -0.07, "Mg": -1.24}, "in_equilibrium_with": ["the phases into which the crystal would decompose, in its place", "elemental Zn", "solid MgSe from the Materials Project", "solid ZnSe from the Materials Project", "solid ZnAl₂Se₄ from the Materials Project"]}, "unpaired_electrons": {"+1": 0, "0": 1, "-1": 0}}, "ground_state": {"method": "r²SCAN", "program": "our DFT code", "energy_above_hull_meV_per_atom": 30, "magnetic_order": "none"}, "notes_on_the_results": {"notes": ["Aligned by the mean electrostatic potential, HSE06's valence-band top lies 0.38 eV below r²SCAN's, and its conduction-band bottom 0.04 eV above r²SCAN's, whose gap is 3.12 eV with the supercell's settings. Unless it is said below, a deep level stays put while those edges move, so its depth changes by that edge's shift.", "At a charge of +1, it has 1 S at 2.31 Å and 3 Se at 2.42 Å, where Mg had 1 S at 2.46 Å and 3 Se at 2.57 Å. At a charge of −1, it has 1 S at 2.26 Å, 1 Zn at 2.39 Å and 2 Se at 2.46 to 2.50 Å, where Mg had 1 S at 2.46 Å and 3 Se at 2.57 Å (of which 1 Se is now 3.57 Å away), and lies 1.1 Å off the site, and one Zn atom has moved 1.1 Å off its site. At a charge of 0 the defect has the localised electron. 33% of its orbital is on one Al, with 31% in all on two Se and 10% on one S nearby. The Al's bond to S, of 2.31 Å, lengthens by 0.12 Å, and its 3 bonds to Se, of 2.42 Å, lengthen by between 0.14 and 0.21 Å.", "These energies put the crystal 30 meV per atom above its competing phases of other formulas, so it is taken as level with them, which narrows the chemical potentials' range or fixes them.", "These further numbers aren't settled. The distortion that traps the electron costs 0.83 eV, so that its light would peak at 2.60 eV.", "At a charge of 0 the electron is loosely trapped. In our tests such ones came out up to 1.1 eV deeper than in HSE06, so that charge's energy and levels aren't settled.", "These numbers aren't settled, and are only for information. The charges that came out stable are +1, 0 and −1. With the Fermi level at the valence-band top, the formation energy came out at 1.35 eV at a charge of 0. A localised carrier's energy is from an orbital of the distorted cell without it, and moves with its band edge from r²SCAN to HSE06. Counted from the valence-band top, the runs put the level (+1/0) at 3.42 eV and the level (0/−1) at 3.47 eV.", "With the Fermi level less than 2.07 eV above the valence-band top its energy is below zero, so it would form until it had pushed the Fermi level back.", "Only the nearest neighbours are listed, so longer bonds may be left out. HSE06 often makes so wide a gap too narrow, by a few tenths of an eV or, in the widest, by over 2 eV, so levels may lie further from one edge or both than is given, and one just inside the true gap may be missed. The edges' error also passes into the formation energies of charged states, and of those with a shallow or localised carrier."], "on_the_method": {"known_error": "Twenty donors' levels were 0.15 eV from measured ones on average, but the seven deeper than 0.1 eV were 0.4 off and the worst 1.4; formation energies were 0.5 eV off for Schottky and Frenkel pairs, nearly all in halides, and a like calculation of neutral oxygen vacancies was 0.8 eV off."}}, "run_times": {"this_property": ["Our DFT code, r²SCAN single point (12 atoms, 36 k-points): 10 s on 4 vCPUs (AMD EPYC).", "Our DFT code, HSE06 single point (12 atoms, 3×3×3 k-mesh): 38 s on 16 vCPUs (AMD EPYC).", "Our DFT code, r²SCAN single point with band energies (12 atoms, 64 k-points, bands at 4 k-points): 14 s on 4 vCPUs (AMD EPYC).", "Our DFT code, r²SCAN DFPT Γ-point phonons, permittivity and Born charges with their ground state (12 atoms, 36 k-points, further k-points of its own for the field's response): 40 s on 16 vCPUs (AMD EPYC).", "pydefect, finite-size charge corrections, 19 runs: 2 to 5 s each on 4 vCPUs (AMD EPYC), summing to 60 s.", "Its runs, timed or not, include those on the perfect crystal, and any on an element, but not those behind its hull of competing phases."]}}